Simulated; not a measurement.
{"formula": "Sc2CoCuGa4", "space_group": "Amm2", "property": "relaxed structure and formation energy", "method": {"name": "r²SCAN", "program": "dft", "known_error": "On alloys and other crystals with few anions or none in our tests, it missed measured formation enthalpies by 0.05 eV per atom and volumes by 1.5% on average. Its competing phases and elements may have used one too. Put on one zero, their energies agreed within 0.13 meV per atom in nine of ten, but about one magnetic run in fifty ended in another state."}, "notes": ["A learned potential took the relaxation's first steps, and DFT finished it. No distortion of lower symmetry was looked for, except any that an order of spins or orbitals brings, so the crystal may be unstable against one.", "The hull is built from a list of measured and predicted phases of these elements, in the same method. Most of those were relaxed by a learned potential and then loosely by DFT, which in a few left the potential's cell as it was.", "In our tests the cohesive energies of 22 transition metals missed by 0.4 eV per atom on average, and a compound carries its elements' errors in proportion.", "The states at the Fermi level are averaged over about 0.1 eV.", "A label such as Sc1 counts that element's sites, in the structure's order.", "The formation energy is relative to hcp Sc (ferromagnetic in r²SCAN, unlike the real metal; the moments lower that metal by about 40 meV per Sc atom), ferromagnetic fcc Co (lower in r²SCAN than its usual form), fcc Cu and α-Ga.", "Our list of phases has no other structure of this formula, so none was compared.", "r²SCAN puts the magnetic metals Cr, Fe and Co too low in energy beside many of their compounds, so one that has been made can seem unstable, most of all where that element is among its competing phases. In our tests, the formation energies of CoSb, Co₂P, Zr₂Co, HfCo₂, FeGe, FeSi and Cr₃Si lay about 0.1 to 0.2 eV per atom above measured ones, but those of Pt's alloys with Cr or Fe (CrPt₃, FePt, FePt₃ and Fe₃Pt) lay about as far below."], "values": {"formation_energy_eV_per_atom": -0.529, "energy_above_hull_meV_per_atom": 0, "cohesive_energy_eV_per_atom": 4.03, "band_gap_eV": 0.0, "states_at_fermi_level_per_eV_per_atom": 0.39, "unenhanced_sommerfeld_coefficient_mJ_per_K2_per_mol_of_atoms": 0.92, "density_g_per_cm3": 6.58, "volume_Å3_per_atom": 15.5, "magnetic_order": "none", "dimensions_of_bonding": 3, "is_polar": true, "nearest_neighbours_Å": {"Co–Ga": 2.43, "Cu–Ga": 2.47, "Sc–Co": 2.68, "Sc–Cu": 2.73}, "neighbours": {"Sc1": "3 Co (1 at 2.68 and 2 at 2.91 Å), 10 Ga (4 at 2.84, 2 at 3.06 and 4 at 3.10 Å), 2 Cu at 3.47 Å and 2 Sc at 3.53 Å", "Sc2": "3 Cu (1 at 2.73 and 2 at 2.88 Å), 10 Ga (4 at 2.86, 2 at 3.03 and 4 at 3.16 Å), 2 Co at 3.45 Å and 2 Sc at 3.53 Å", "Co": "6 Ga (2 at 2.43 and 4 at 2.47 Å) and 3 Sc (1 at 2.68 and 2 at 2.91 Å)", "Cu": "6 Ga (2 at 2.47 and 4 at 2.49 Å) and 3 Sc (1 at 2.73 and 2 at 2.88 Å)", "Ga1": "2 Co at 2.47 Å, 1 Cu at 2.47 Å, 2 Ga at 2.53 and 2.70 Å and 5 Sc (2 at 2.86, 1 at 3.06 and 2 at 3.10 Å) [2 more Ga at 3.03 Å]", "Ga2": "1 Co at 2.43 Å, 2 Cu at 2.49 Å, 2 Ga at 2.61 and 2.70 Å and 5 Sc (2 at 2.84, 1 at 3.03 and 2 at 3.16 Å) [2 more Ga at 3.03 Å]"}, "shortest_distances_of_other_pairs_Å": {"Co–Cu": 3.88}, "lowest_mixture_of_other_formulas": [{"formula": "Sc2CuGa3", "space_group": "P3m1", "share_of_atoms": 0.45, "formation_energy_eV_per_atom": -0.629, "structure_is_by_analogy": true}, {"formula": "Sc3CoGa5", "space_group": "P-62m", "share_of_atoms": 0.225, "formation_energy_eV_per_atom": -0.651, "structure_is_by_analogy": true}, {"formula": "ScCo6Ga6", "space_group": "Immm", "share_of_atoms": 0.217, "formation_energy_eV_per_atom": -0.296, "structure_is_by_analogy": true}, {"formula": "ScCu6Ga6", "space_group": "Immm", "share_of_atoms": 0.108, "formation_energy_eV_per_atom": -0.277, "structure_is_from": "Alexandria"}], "energy_above_that_mixture_meV_per_atom": -6}, "structure": {"cell": {"a": 6.445, "b": 4.014, "c": 9.587}, "sites": [["Sc", "2a", 0, 0, 0], ["Sc", "2b", 0.5, 0, 0.1503], ["Co", "2a", 0, 0, 0.2796], ["Cu", "2b", 0.5, 0, 0.8656], ["Ga", "4c", 0.1961, 0, 0.709], ["Ga", "4c", 0.2976, 0, 0.4359]], "relaxed_in": "r²SCAN", "before_relaxation": {"source": "a calculated one from the Open Quantum Materials Database", "space_group": "Amm2", "cell": {"a": 6.494, "b": 4.056, "c": 9.643}, "sites": [["Sc", "2a", 0, 0, 0], ["Sc", "2b", 0.5, 0, 0.1526], ["Co", "2a", 0, 0, 0.2801], ["Cu", "2b", 0.5, 0, 0.8685], ["Ga", "4c", 0.1968, 0, 0.7098], ["Ga", "4c", 0.2964, 0, 0.4383]]}}, "notes_on_the_results": {"notes": ["The relaxed crystal is itself among the listed phases, one from OQMD.", "No lower state came from starting with parallel or opposed spins."]}, "run_times": {"relaxation_and_ground_state": ["The learned potential PET-OMat, first guess at the structure, which DFT may not use (8 atoms): 7 s on 4 vCPUs (Intel Xeon).", "r²SCAN single point, 8 runs (8 atoms): from 13 s (320 k-points, light settings) to 48 s (800 k-points) on 4 vCPUs (AMD EPYC), summing to 3.6 min.", "r²SCAN single point, 4 runs (16 atoms, spin-polarised, light settings): from 27 s (150 k-points) to 36 s (144 k-points) on 16 vCPUs (AMD EPYC), summing to 2.1 min.", "r²SCAN relaxation, 2 runs (8 atoms): 12 s (288 k-points, 6 steps) and 12 s (800 k-points, 4 steps) on 16 vCPUs (AMD EPYC).", "r²SCAN single point with band energies (8 atoms, 360 k-points, bands at 301 k-points): 14 s on 16 vCPUs (AMD EPYC).", "Together these used 59 vCPU-minutes."]}}